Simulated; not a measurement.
{"formula": "HIO3", "space_group": "P2_12_12_1", "property": "dielectric response", "method": {"name": "r²SCAN perturbation theory for the field, and r²SCAN+rVV10 finite displacements for the vibrations, at 0 K", "program": "dft"}, "notes": ["Harmonic stretches of bonds to H lie several per cent above the real ones.", "Any group that turns in the real crystal, and would add to the static permittivity, is held here in one orientation.", "The indices and the reflectance, at normal incidence, hold well below the gap and above the vibrations, and the polarisability is by Clausius and Mossotti's relation. A single permittivity is a mean over directions, and the single index and the reflectance follow from the mean electronic permittivity. The principal indices are listed lowest first, and the birefringence is their spread.", "Tensors have x along a and y in the plane of a and b, and a Born tensor is that of the atom at its site's listed position, with a row for each direction of the field. An element's sites are numbered in the structure's order.", "The listed frequencies are harmonic, at Γ and transverse, with each degenerate set given once. Stability away from Γ wasn't calculated.", "The static permittivity is for a cell that keeps its shape, so it leaves out any part from a piezoelectric strain.", "The values leave out spin–orbit coupling.", "The remaining notes are on the crystal's structure and ground state.", "The gap in r²SCAN+rVV10 is typically 20 to 30% too narrow, by our tests.", "With spin–orbit coupling a gap in r²SCAN+rVV10 is usually too narrow, so it needn't be nearer the real one than the gap without."], "values": {"static_permittivity": 9.47, "electronic_permittivity": 4.08, "ionic_permittivity": 5.39, "refractive_index": 2.02, "principal_refractive_indices": [1.924, 2.037, 2.096], "birefringence": 0.172, "reflectance_below_the_gap": 0.114, "electronic_polarisability_Å3_per_formula_unit": 7.23, "static_permittivity_tensor": [[7.59, 0, 0], [0, 12.5, 0], [0, 0, 8.29]], "electronic_permittivity_tensor": [[3.7, 0, 0], [0, 4.4, 0], [0, 0, 4.15]], "born_charges_e": [{"site": "H", "mean": 0.7, "tensor": [[0.54, 0.32, 0.05], [0.72, 1.04, 0.51], [0.19, 0.3, 0.52]]}, {"site": "I", "mean": 4.46, "tensor": [[3.68, -0.53, -0.01], [0.46, 5.0, 0.27], [0.72, 0.43, 4.68]]}, {"site": "O1", "mean": -1.92, "tensor": [[-1.83, 0.68, -0.37], [0.87, -2.51, 0.32], [-1.13, 0.79, -1.43]]}, {"site": "O2", "mean": -1.8, "tensor": [[-1.49, 0.41, 0.24], [0.43, -1.28, -0.47], [0.6, -0.07, -2.64]]}, {"site": "O3", "mean": -1.43, "tensor": [[-0.91, 0.59, 0.06], [-0.14, -2.25, -0.09], [0, 0.07, -1.14]]}], "infrared_active_frequencies_cm-1": [80, 106, 107, 127, 130, 139, 167, 167, 168, 185, 191, 210, 236, 238, 242, 299, 316, 322, 340, 341, 350, 370, 382, 389, 599, 602, 610, 624, 634, 655, 688, 700, 750, 783, 788, 831, 1196, 1198, 1198, 3121, 3150, 3150], "permittivity_that_each_adds": [0.17, 0.0, 0.04, 0.21, 0.14, 0.24, 0.29, 0.19, 0.25, 0.01, 0.31, 0.0, 0.05, 0.89, 0.02, 0.69, 0.18, 0.34, 0.03, 0.0, 0.21, 0.0, 0.01, 0.01, 0.12, 0.04, 0.18, 0.05, 0.03, 0.0, 0.08, 0.34, 0.07, 0.04, 0.06, 0.01, 0.0, 0.01, 0.01, 0.06, 0.01, 0.01], "other_optical_frequencies_cm-1": [66, 95, 132, 151, 181, 214, 298, 317, 329, 601, 642, 686, 758, 1195, 3117], "highest_polar_longitudinal_frequency_cm-1": 3182}, "measured": ["Measured: refractive index 1.9 (α, visible).", "Measured: refractive index 1.98 (α, at 633 nm).", "Measured: refractive index 1.95 (at 589 nm, biaxial crystal).", "Measured: size of the birefringence 0.1371 (α, single crystal, at 1064 nm).", "Measured: static permittivity 7.5 (at 1 kHz)."], "structure": {"cell": {"a": 5.449, "b": 5.782, "c": 7.587}, "sites": [["H", "4a", 0.2411, 0.1755, 0.3678], ["I", "4a", 0.2102, 0.5916, 0.338], ["O", "4a", 0.0724, 0.9748, 0.2566], ["O", "4a", 0.1, 0.6657, 0.5538], ["O", "4a", 0.16, 0.6968, 0.9203]], "relaxed_in": "r²SCAN+rVV10", "starting_structure": "a measured one, of the deuterated compound, from the Crystallography Open Database"}, "ground_state": {"method": "r²SCAN+rVV10", "program": "dft", "energy_above_hull_meV_per_atom": 0, "magnetic_order": "none"}, "notes_on_the_results": {"notes": ["Of the 5.39 that the ions add to the mean permittivity, 0.89 comes from the vibration at 238 cm⁻¹ (kinetic energy 93% O) and 0.69 from that at 299 cm⁻¹ (86% O and 11% I). The lowest vibration that adds 0.1 or more is at 80 cm⁻¹ (80% I and 20% O), and adds 0.17. The polar vibrations' mean frequency, weighted by what each adds and taken over inverse squares, is 202 cm⁻¹.", "The lowest optical vibration's kinetic energy is 79% I and 20% O, and the highest one's 94% H.", "The remaining notes are on the crystal's structure and ground state.", "Its volume ends 5% smaller than in the measured structure from which it began. The calculation leaves out thermal and zero-point expansion."], "on_the_method": {"known_error": "In our tests against measurements, in r²SCAN, electronic permittivities of main-group and closed-shell compounds were typically 4% too high (65 crystals), and static ones under 20 were 4% off (85, mostly measured at room temperature), but no tested crystal was molecular or hydrogen-bonded."}}, "run_times": {"this_property": ["r²SCAN+rVV10 finite-difference Γ-point phonons with their ground state (20 atoms, 36 k-points): 81 s on 16 vCPUs (AMD EPYC).", "r²SCAN DFPT permittivity and Born charges with their ground state (20 atoms, 36 k-points, further k-points of its own for the field's response): 17 s on 16 vCPUs (AMD EPYC).", "Together these used 26 vCPU-minutes."]}}